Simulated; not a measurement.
{"formula": "MoO3", "space_group": "Pna2_1", "property": "point defect", "of": {"defect": "N on O's site", "site": ["O", "4a", 0.2488, 0.271, 0.0362]}, "method": {"name": "r²SCAN supercell at one k-point, searched from several starting structures in PBEsol, corrected for its size, and set against HSE06's band edges", "program": "VASP 6.6.1, with our DFT code for the band edges and the permittivity, and pydefect 0.10.1 for the correction", "known_error": "Twenty-four acceptors' levels were 0.26 eV from measured ones on average, and mostly too deep; formation energies were 0.5 eV off for Schottky and Frenkel pairs, nearly all in halides, and a like calculation of neutral oxygen vacancies was 0.8 eV off."}, "notes": ["Its structure at a charge of +1 isn't described here, and may differ by bonds that are broken or made. No charge more positive than +3 was calculated, though it may reach one, so a level may be missing, and the formation energy too high. Only the nearest neighbours are listed, so longer bonds may be left out. In such a compound of Mo, HSE06's gap may be too wide as well as too narrow, and the levels' depths err with it. The edges' error also passes into the formation energies of charged states, and of those with a shallow or localised carrier.", "The remaining notes are on the crystal's structure and ground state.", "The gap in r²SCAN is typically 20 to 30% too narrow, by our tests."], "caution": "Some of these results are doubtful; see the notes after them.", "structure": {"cell": {"a": 5.587, "b": 5.423, "c": 7.163}, "sites": [["Mo", "4a", 0.0834, 0.006, 0], ["O", "4a", 0.0083, 0.9309, 0.2479], ["O", "4a", 0.1987, 0.2867, 0.4594], ["O", "4a", 0.2488, 0.271, 0.0362]], "relaxed_in": "r²SCAN", "starting_structure": "a calculated one from the Materials Project"}, "values": {"host_band_gap_eV": 3.08, "stable_charges": null, "transition_levels": [{"charges": "+3/+2", "above_valence_band_eV": 1.61, "below_conduction_band_eV": 1.47}, {"charges": "+2/+1", "above_valence_band_eV": null, "below_conduction_band_eV": null}, {"charges": "+1/-1", "above_valence_band_eV": null, "below_conduction_band_eV": null}], "formation_energy_with_fermi_level_at_valence_band_top_eV": {"+3": -1.21, "+2": 0.4, "+1": null, "0": 4.49, "-1": 5.96}, "formation_energy_with_fermi_level_in_mid_gap_eV": null, "growth_for_these_energies": {"favours_the_defect": "most", "chemical_potentials_from_elements_at_0_K_eV": {"N": -1.03, "O": -1.23}, "in_equilibrium_with": ["N₂ gas at 1000 K and 1 bar", "solid Mo₉O₂₆ from the Materials Project"]}, "unpaired_electrons": {"+3": 0, "+2": 1, "+1": 0, "-1": 0}, "capture_of_a_carrier": {"charge_before": 0, "captures": "electron", "zero_phonon_line_eV": 1.61, "relaxation_energy_eV": 0.99, "mean_phonon_energy_meV": 71, "huang_rhys_factor": 14.0, "classical_barrier_to_nonradiative_capture_eV": 0.09, "emission_peak_if_radiative_eV": null, "emission_width_at_300_K_eV": null}}, "ground_state": {"method": "r²SCAN", "program": "our DFT code", "energy_above_hull_meV_per_atom": 0, "magnetic_order": "none"}, "notes_on_the_results": {"notes": ["Charges from +3 to −1 were calculated, in a supercell of 64 atoms whose images lie 10.6 Å apart. There, at one mean-value k-point, away from Γ, VASP relaxed 17 defect structures with PBEsol, and then, with r²SCAN, the best at each charge that the defect held. A relaxation stops, often at its first step in the second functional, once it is predicted to gain under 4 meV more in the first or 8 meV in the second, and that gain is counted. One that runs out of steps may have up to 50 meV left. The size correction (after Kumagai and Oba) uses a static permittivity of 10 to 125 by axis. Of three sites it is on the one that is lowest at a charge of −1, by 0.00 and 0.17 eV in PBEsol. Its other charges were started only there, and on another site its levels may differ.", "Aligned by the mean electrostatic potential, HSE06's valence-band top lies 0.65 eV below r²SCAN's, and its conduction-band bottom 0.24 eV above r²SCAN's, whose gap is 2.19 eV with the supercell's settings. Unless it is said below, a deep level stays put while those edges move, so its depth changes by that edge's shift.", "At a charge of −1, it has 1 Mo at 1.68 Å, where O had 1 Mo at 1.73 Å. At a charge of +2, with one unpaired electron and 57% of the atoms' spin on one N, it has 1 O at 1.35 Å, where O had 1 Mo at 1.73 Å (of which 1 Mo is now 2.09 Å away), and lies 0.5 Å off the site, and one O atom has moved 0.8 Å towards the defect's site. At a charge of +3, it has 1 O at 1.23 Å, where O had 1 Mo at 1.73 Å (of which 1 Mo is now 2.31 Å away), and lies 0.4 Å off the site, and one O atom has moved 1.1 Å towards the defect's site.", "At a charge of 0 the defect can capture an electron from the conduction-band bottom, which frees 1.61 eV. The atoms then move, by 2.0 amu^½ Å in mass-weighted distance, and give 0.99 eV to phonons, so the emission peaks at 0.61 eV. Of that relaxation, 0.30 eV is the correction for the cell's size, mostly for the ions' polarisation beyond it. The motion and its forces are only those within the cell. By the forces that set off that motion, the phonons' mean energy is 71 meV, and so the Huang–Rhys factor is 14. That makes the band 0.63 eV wide at half its height in the cold, and 0.67 eV at 300 K. The two states' parabolas cross 0.09 eV up, which is the classical barrier to capture without light. Any error in HSE06's gap passes into these energies. This capture is at the level (0/−1), 1.47 eV above the valence-band top and 1.61 eV below the conduction-band bottom. That isn't among the levels above, since the state at a charge of 0 misses being stable by 0.38 eV where it comes nearest. In that state, with one unpaired electron and 71% of the atoms' spin on one N and one O, it has 1 Mo at 1.78 Å, where O had 1 Mo at 1.73 Å. Stiff modes rule the phonons' mean energy, so the Huang–Rhys factor is a lower bound. By these energies so much of what the capture frees goes to phonons that it would hardly give light, so its peak and width are only for information. In our tests in GaN, this method's emission peaks were 0.15 to 0.9 eV too low.", "At a charge of +3 at least one starting structure didn't settle, or rearranged the whole cell, and is left out.", "The closed shell at a charge of +1 came out unstable beside a stable open one, from whose structure it wasn't started. So a lower form or spin of it may have been missed, and its energy and levels aren't settled.", "These numbers aren't settled, and are only for information. The charges that came out stable are +3, +2 and −1. With the Fermi level at the valence-band top, the formation energy came out at 2.66 eV at a charge of +1. Counted from the valence-band top, the runs put the level (+2/−1) at 1.85 eV. In mid-gap the formation energy came out at 3.41 eV.", "N₂ and O₂ are taken as no richer than at 1000 K and 1 bar, and all else is at 0 K. With the Fermi level less than 0.40 eV above the valence-band top its energy is below zero, so it would form until it had pushed the Fermi level back.", "The remaining notes are on the crystal's structure and ground state.", "The crystal's relaxation began in space group Pc with 16 atoms in the primitive cell, and ended within 0.03 Å of the higher symmetry of space group Pna2_1."]}, "run_times": {"this_property": ["Our DFT code, r²SCAN single point (16 atoms, 48 k-points): 7 s on 4 vCPUs (AMD EPYC).", "Our DFT code, HSE06 single point with band energies (16 atoms, 54 k-points, bands at 3 k-points): 83 s on 16 vCPUs (AMD EPYC).", "Our DFT code, r²SCAN single point with band energies (16 atoms, 96 k-points, bands at 4 k-points): 16 s on 4 vCPUs (AMD EPYC).", "Our DFT code, r²SCAN DFPT Γ-point phonons, permittivity and Born charges with their ground state (16 atoms, 72 k-points, further k-points of its own for the field's response): 53 s on 16 vCPUs (AMD EPYC).", "Our DFT code, r²SCAN DFPT Γ-point phonons with their ground state (16 atoms, 280 k-points): 2.0 min on 16 vCPUs (AMD EPYC).", "pydefect, finite-size charge corrections, 20 runs: 2 to 4 s each on 4 vCPUs (AMD EPYC), summing to 54 s.", "Its runs, timed or not, include those on the perfect crystal, and any on an element, but not those behind its hull of competing phases."]}}